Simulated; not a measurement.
{"formula": "SrY2GeN4", "space_group": "Cmcm", "property": "elastic stiffness", "method": {"name": "r²SCAN, from the stresses under strains of about 1% with the atoms relaxed, at 0 K", "program": "dft", "known_error": "In our tests of r²SCAN on semiconductors and insulators without moments, the bulk modulus was typically 6% from the measured one (167 crystals), and the shear modulus 4%, mostly too high (57)."}, "notes": ["The constants are the independent ones, in Voigt's notation, with x along a and y in the plane of a and b.", "The first three moduli are a polycrystal's, as Hill's means of Reuss's and Voigt's bounds, and they give the sound speeds and the Debye temperature. The hydrostatic bulk modulus is a single crystal's, in the limit of zero pressure. The minimum conductivity is Cahill's estimate of what vibrations alone would carry in the same solid fully disordered, at high temperature, and isn't the crystal's.", "An elastically stable crystal can still have unstable vibrations.", "The remaining notes are on the crystal's structure and ground state.", "The gap in r²SCAN is typically 20 to 30% too narrow, by our tests."], "structure": {"cell": {"a": 3.396, "b": 11.894, "c": 11.767}, "sites": [["Sr", "4c", 0, 0.095, 0.25], ["Y", "8f", 0, 0.3698, 0.0391], ["Ge", "4c", 0, 0.8237, 0.25], ["N", "4a", 0, 0, 0], ["N", "4c", 0, 0.4149, 0.25], ["N", "8f", 0, 0.2606, 0.621]], "relaxed_in": "r²SCAN", "starting_structure": "a calculated one from the Alexandria database"}, "values": {"bulk_modulus_GPa": 136, "shear_modulus_GPa": 87.0, "young_modulus_GPa": 215, "poisson_ratio": 0.24, "elastically_stable": true, "elastic_constants_GPa": {"C11": 273, "C12": 62.3, "C13": 64.3, "C22": 269, "C23": 69.5, "C33": 286, "C44": 61.5, "C55": 92.8, "C66": 78.8}, "density_g_per_cm3": 5.51, "hydrostatic_bulk_modulus_GPa": 136, "bulk_modulus_bounds_GPa": [136, 136], "shear_modulus_bounds_GPa": [85.1, 88.8], "universal_anisotropy_index": 0.21, "bulk_over_shear_modulus": 1.56, "young_moduli_along_x_y_z_GPa": [250, 244, 259], "linear_compressibilities_along_x_y_z_per_TPa": [2.54, 2.53, 2.31], "longitudinal_sound_speed_km_per_s": 6.76, "transverse_sound_speed_km_per_s": 3.97, "mean_sound_speed_km_per_s": 4.4, "debye_temperature_K": 533, "minimum_lattice_thermal_conductivity_W_per_m_K": 1.4}, "ground_state": {"method": "r²SCAN", "program": "dft", "energy_above_hull_meV_per_atom": 68, "magnetic_order": "none"}, "run_times": {"this_property": ["r²SCAN relaxation in a fixed cell for the elastic constants, 7 runs (16 atoms, 80 k-points): from 7 s (1 step) to 17 s (5 steps) on 16 vCPUs (AMD EPYC), summing to 96 s."]}}